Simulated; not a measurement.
{"property": "capture of carriers at a defect's level", "host": "β-Si₃N₄", "formula": "Si3N4", "space_group": "P6_3/m", "defect": "an interstitial C", "symbol": "C_i", "level": "(+4/+3)", "series": ["Capture at the levels of C_i in β-Si₃N₄", "Capture at the (+4/+3) level of C_i in β-Si₃N₄, alone and with a neighbouring defect", "Capture at the (+4/+3) level of interstitials in β-Si₃N₄", "Capture at the (+4/+3) level of interstitial C, in several hosts"], "method": "Every value is calculated by DFT, and not measured, in our plane-wave PAW DFT code. Each is under its method's name: the screened hybrid HSE06; DD-r²SCAN, which is r²SCAN with a share of 1/ε∞ = 0.248 of unscreened exact exchange; the middle-range hybrid HISS; or plain r²SCAN, whose gap is too narrow. The cell has 168 sites, on r²SCAN's lattice, with one mean-value k-point and smooth cutoffs centred on 480 eV (HSE06 and HISS) and 510 eV (DD-r²SCAN and r²SCAN). Each charge's start came from a search of many sites, shapes and spins in r²SCAN and HSE06. HSE06 relaxed those starts. To find two states that a downhill path joins, one charge's structure is then given the other charge and relaxed. Each method relaxed both states at those spins, and followed each along the line through the minima, with closed shells kept unpolarised. Lower electronic states were searched for at both minima's structures, and not at the other points. The points take a looser SCF tolerance than the default, which moved a test's energy by under 0.2 meV. Where the carrier leaves its orbital on the defect, the difference of the two curves is extended as a straight line. Levels have Kumagai and Oba's correction (Phys. Rev. B 89, 195205), and count from that method's own band edges. The ions beyond the cell are added, as a second vibration that a point charge displaces, to the relaxation energies, Huang–Rhys factors, light, barriers and cross-sections. Cross-sections follow Alkauskas, Yan and Van de Walle (Phys. Rev. B 90, 075202), on each method's anharmonic curves. All take HSE06's electron–phonon coupling with the bands within 26 meV of the edge, uncorrected for the cell's charge, and a point charge's Sommerfeld factor at HSE06's harmonic mean mass. That analysis is by our own code. There is no spin–orbit coupling, dispersion term, vibrational entropy or narrowing of the gap by vibrations.", "lab_check": {"result": "This kind missed most of the marks that were set before it was compared with measurements. Only its levels passed. The figures are HSE06's, mostly for Si, Ge and GaN, and no gate oxide or silicon nitride was checked.", "levels": "Passed in HSE06 and DD-r²SCAN, and missed in the other two. 55 of 57 were found, and missed by 0.13 eV on average (10% of the gap), and by up to 0.67. DD-r²SCAN's missed by 0.13, HISS's by 0.18 and r²SCAN's by 0.28. Differences within a host missed by 0.14 eV, which is 90% of their mean size, though those over 0.2 eV had the right sign in 93% of pairs. The only three in oxides (Ga₂O₃ and ZnO) were all about 0.4 eV too shallow (34 to 71% of their depth). HSE06's gaps of GaN and AlN are 8% too narrow, and the other hybrids' 5 to 16% too wide. Oxides' gaps may be further off.", "relaxation_energies": "Missed. 20 were too large by 0.17 eV on average (53% of the measured mean), as an offset and not a factor, and the other hybrids' were larger still. In GaN about 0.07 eV of that comes from how the measured ones are defined. Changes within a host were good to 28%, and those over 0.1 eV had the right sign in 96% of pairs. Ten phonon energies were 37% too low, largely as they leave out the ions beyond the cell.", "light": "Missed. All 16 energies were too low, by 0.45 eV on average (17%; DD-r²SCAN's missed by 12% and HISS's by 11%) and by up to 1.3 in ZnO, though changes over 0.2 eV within a host all had the right sign. Ten widths in GaN were within 11% on average, but their order was unreliable.", "cross_sections": "Missed badly. 30 of 44 got a value. The 16 that release under three times their relaxation energy were off by a median factor of 10, and by up to 10⁵. The other 14 were off by a median factor of about 6,000, and by up to 10¹⁰ or more, nearly all too low, as were all 7 at attractive centres.", "barriers": "Missed. The cross-sections' own had a value for only 11, which missed by 0.02 eV on average, or as much as their size. Of the 16 classical barriers on the curves, 8 were under 0.1 eV, and the rest were 0.12 to 2.3 eV. So a high barrier or a small cross-section here doesn't show that the real capture is slow."}, "known_error": "A random sample, of 69 levels of 25 defects, was repeated in HSE06 in a cell about twice as large, at one k-point. In gaps over 2 eV the levels moved by 0.3% of the gap on average, the relaxation energies by 1.5% of their mean and the barriers by 5% of theirs. In narrower gaps those were 1.3%, 7% and 27%, the last mostly in a few cases. Cross-sections typically moved under twofold, but at worst by over 10⁵ (in Ge). By the later, fuller set of those repeats, about one in nine distances between the minima, and one in seven Huang–Rhys factors, moved by 10% or more. Searching 26 crossings in all coordinates changed their barriers by about 20% of their mean, and lowered 5 by over 0.1 eV. In a small cell, VASP's HSE06 repeated 172 sums of the two relaxation energies to 0.3% of their mean in the wider gaps, and to 0.5% in the narrower. In one more it ended in another electronic state, and was 55% higher. A barrier that rests on an extended curve is rough. Searching 47 defects again, with three times the random moves, found a state that was over 0.1 eV lower at 5 of their 154 stable charges (3%), all in oxides.", "definitions": "Q is the mass-weighted distance along the straight line from the higher charge's minimum (x = 0) to the lower's (x = 1). A charge's relaxation energy is its energy at the other's structure above its own minimum. Its phonon energy is from the cell's curvature along Q about that minimum, and its Huang–Rhys factor counts the phonons in its relaxation. A barrier on the curves is the least classical energy at which the two states meet, with the carrier at its band's edge. Tunnelling or a crossing off the line can make a real activation energy far lower, and a repulsive centre's field adds to it. Marcus's is (released − λ)²/4λ, for the mean relaxation energy λ, where the two are within twofold. A capture is inverted if it releases more than the final charge's relaxation energy. Light's energies are vertical ones, between the level and that band's edge. They're given where they lie in the gap and both charges keep the carrier on the defect, and don't show that it glows. A width is at half height, for a Gaussian. It takes one vibration along the line for all those in the cell, and so is narrower than they would give wherever soft and stiff ones both take part. A cross-section is for direct capture by many phonons alone, into one final structure, and is the coefficient over √(3kT/m), with the density-of-states mass. It leaves out capture through excited or hydrogen-like states, other vibrations, Auger capture and light, so a real one can be far larger. The carrier is taken to be in its band, though many oxides trap holes by themselves. A host's atom between the sites, with an empty site beside it, has sometimes just swung aside by about 1 Å, with its bonds whole. A small v is a vacancy.", "notes_with_values_in_HSE06_unless_they_name_another_method": ["Some of these results are doubtful; see the notes after them."], "band_gap_eV": {"HSE06": 5.77, "DD-r²SCAN": 6.95, "HISS": 6.62, "r²SCAN": 4.99}, "level_above_valence_band_eV": {"HSE06": 0.1, "DD-r²SCAN": 0.54, "HISS": 0.51, "r²SCAN": -0.52}, "distance_between_the_minima_u½Å": {"HSE06": 1.39, "DD-r²SCAN": 1.39, "HISS": 1.38, "r²SCAN": 1.39}, "longest_move_of_an_atom_Å": {"HSE06": 0.24, "DD-r²SCAN": 0.24, "HISS": 0.24, "r²SCAN": 0.25}, "part_of_each_relaxation_energy_from_ions_beyond_the_cell_eV": 0.21, "states": [{"charge": 4, "net_spin_μB": 0, "structure_in_HSE06": "One C lies between the sites, with 3 N at 1.32 to 1.37 Å and 2 Si at 2.16 Å. Of the host's other atoms, these have drawn together: Si–Si from 3.00 to 2.52 Å and N–Si from 3.11 to 1.92 Å. Of the host's other atoms, these have drawn apart: N–Si from 1.73 to 3.16 Å.", "relaxation_energy_eV": {"HSE06": 1.44, "DD-r²SCAN": 1.53, "HISS": 1.56, "r²SCAN": 1.27}, "phonon_energy_meV": {"HSE06": 75, "DD-r²SCAN": 78, "HISS": 79, "r²SCAN": 74}, "Huang_Rhys_factor": {"HSE06": 18.0, "DD-r²SCAN": 19.0, "HISS": 19.0, "r²SCAN": 16.0}}, {"charge": 3, "net_spin_μB": 1, "structure_in_HSE06": "One C lies between the sites, with 3 N at 1.41 to 1.43 Å and 2 Si at 2.18 Å. Of the host's other atoms, these have drawn together: N–Si from 3.11 to 1.95 Å. Of the host's other atoms, these have drawn apart: N–Si from 1.73 to 3.03 Å.", "relaxation_energy_eV": {"HSE06": 1.21, "DD-r²SCAN": 1.27, "HISS": 1.29, "r²SCAN": 1.18}, "phonon_energy_meV": {"HSE06": 72, "DD-r²SCAN": 74, "HISS": 75, "r²SCAN": 71}, "Huang_Rhys_factor": {"HSE06": 16.0, "DD-r²SCAN": 16.0, "HISS": 16.0, "r²SCAN": 15.0}}], "electron_capture": {"reaction": "C_i(+4) + e⁻ → C_i(+3)", "centre": "attractive", "energy_released_eV": {"HSE06": 5.66, "DD-r²SCAN": 6.41, "HISS": 6.12, "r²SCAN": 5.51}, "barrier_on_the_curves_eV": {"HSE06": "not found, as the level stops moving", "DD-r²SCAN": "not found, as the level stops moving", "HISS": "not found, as the level stops moving", "r²SCAN": "not found, as the level stops moving"}, "Marcus's_barrier_eV": {"HSE06": "over 2.5", "DD-r²SCAN": "over 2.5", "HISS": "over 2.5", "r²SCAN": "over 2.5"}, "emitted_light_eV": {"HSE06": 4.45, "DD-r²SCAN": 5.13, "HISS": 4.83, "r²SCAN": 4.33}, "its_width_at_0_K_eV": {"HSE06": 0.63, "DD-r²SCAN": 0.65, "HISS": 0.66, "r²SCAN": 0.62}, "no_cross_section": "The curves give none."}, "hole_capture": {"reaction": "C_i(+3) + h⁺ → C_i(+4)", "centre": "repulsive", "energy_released_eV": {"HSE06": 0.1, "DD-r²SCAN": 0.54, "HISS": 0.51, "r²SCAN": -0.52}, "Marcus's_barrier_eV": {"HSE06": 0.28, "DD-r²SCAN": 0.13, "HISS": 0.15, "r²SCAN": 0.62}, "absorbed_light_that_frees_the_carrier_eV": {"HSE06": 1.31, "DD-r²SCAN": 1.82, "HISS": 1.8, "r²SCAN": 0.65}, "doubts_on_the_cross_section": "A point charge overstates the repulsion of so heavy or weakly screened a carrier.", "direct_multiphonon_cross_section_at_300_K_cm²": {"HSE06": "under 1e-24", "DD-r²SCAN": "under 1e-24", "HISS": "under 1e-24", "r²SCAN": "under 1e-24"}, "in_HSE06": {"coupling_eV_per_u½Å": 0.0041, "coupling_taken_at": "C_i(+4)", "Sommerfeld_factor_at_300_K": 5.6e-10}}, "agreement_between_methods": {"the_level_lies": {"in the gap's lower half": "HSE06, DD-r²SCAN and HISS", "outside the gap": "r²SCAN"}, "the_electron's_capture_is": {"inverted": "HSE06, DD-r²SCAN, HISS and r²SCAN"}, "the_hole's_capture_is": {"not inverted": "HSE06, DD-r²SCAN, HISS and r²SCAN"}, "range_of_λ_among_the_hybrids_as_percent_of_its_mean": 7}, "atoms_in_HSE06": {"orbital_that_takes_the_carrier": "By Löwdin's projections at x = 0.5 and one k-point, which can make like atoms differ, it has 48% on C1 (mostly p), 18% on N1 (mostly p), 6% on N3 (mostly p) and 6% on N2 (mostly p), and 1% on the half of the atoms that is furthest from the defect.", "bonds_and_near_distances_that_change_most_Å_from_+4_to_+3": ["N1–C1 1.321 → 1.409", "Si4–N2 1.954 → 1.873", "Si3–N3 1.953 → 1.873", "N3–C1 1.371 → 1.431", "N2–C1 1.371 → 1.431", "Si5–N3 1.910 → 1.860"], "columns": "atom | place at x = 0, in Å from the defect's middle | move to x = 1, in Å | moments at x = 0 and 1, in μB | Bader charges likewise", "nearest_atoms": ["C1 | 0.00 0.00 0.00 | 0.03 -0.24 0.00 | 0.00 0.41 | 1.40 0.88", "N1 | 1.31 0.18 0.00 | 0.08 -0.05 0.00 | 0.00 0.14 | -1.80 -1.85", "N2 | -0.55 -0.04 -1.26 | 0.00 -0.01 -0.04 | 0.00 0.07 | -1.85 -1.94", "N3 | -0.55 -0.04 1.26 | 0.00 -0.01 0.04 | 0.00 0.07 | -1.85 -1.94", "Si1 | 1.14 0.78 1.65 | -0.01 -0.01 -0.07 | 0.00 0.02 | 3.16 3.17", "Si2 | 1.14 0.78 -1.66 | -0.01 -0.01 0.07 | 0.00 0.02 | 3.16 3.17", "Si3 | -0.77 -1.97 1.47 | 0.01 0.07 -0.01 | 0.00 0.05 | 3.17 3.17", "Si4 | -0.77 -1.97 -1.47 | 0.01 0.07 0.01 | 0.00 0.05 | 3.16 3.17", "Si5 | -2.09 1.07 1.46 | 0.06 -0.02 0.00 | 0.00 0.02 | 3.18 3.18"]}, "curves_in_HSE06": {"columns": "x | Q in u½Å | the cell's energy in eV above its own minimum, of C_i(+4) | of C_i(+3). Brackets mark a point that the curve leaves out, as one charge's electrons are changing their state there or before it, and a dash one that wasn't obtained.", "points": ["-1.43 | -1.98 | 2.589 | 4.618", "-1.04 | -1.44 | 1.394 | 3.386", "-0.68 | -0.94 | 0.597 | 2.426", "-0.33 | -0.46 | 0.141 | 1.640", "0.00 | 0.00 | 0.000 | 1.003", "0.25 | 0.35 | 0.081 | 0.596", "0.50 | 0.69 | 0.322 | 0.278", "0.75 | 1.04 | 0.713 | 0.072", "1.00 | 1.39 | 1.234 | 0.000", "1.35 | 1.87 | (2.078) | 0.150", "1.70 | 2.35 | (2.780) | 0.600", "2.07 | 2.87 | – | 1.383", "2.49 | 3.44 | – | 2.352"]}, "host_crystal": {"primitive_cell_Å": ["0.0000 0.0000 -2.9061", "3.8027 -6.5865 0.0000", "-7.6055 0.0000 0.0000"], "supercell_matrix": [[0, 2, 1], [0, 1, -1], [-4, -1, 0]], "nearest_image_Å": 13.2, "means_over_directions_in_r²SCAN": {"optical_permittivity": 4.02, "static_permittivity": 7.75, "mean_longitudinal_optical_phonon_meV": 130}, "masses_of_one_band_and_valley_in_HSE06": {"electron": {"density_of_states": 0.71, "harmonic_mean": 0.47}, "hole": {"density_of_states": 1.0, "harmonic_mean": 0.96}}}, "notes_on_the_results": {"notes_with_values_in_HSE06_unless_they_name_another_method": ["At the other charge's structure C_i(+4) has a lower electronic state than the one whose values are given: by 0.12 eV in r²SCAN (net spin 0 μB).", "In HSE06, DD-r²SCAN, HISS and r²SCAN the charge correction of C_i(+4) is large or fits poorly, so the level is less sure.", "In HSE06, DD-r²SCAN, HISS and r²SCAN the level stops moving along the line before it reaches the conduction band. An excited state, which an extended curve may follow, or other motions could still take it there, so this doesn't show that electrons are captured slowly.", "In r²SCAN the level lies outside the gap, so one of the two charges would give up its carrier to a band.", "In r²SCAN the curves leave out one or more points at or between the minima, from where the energy or slope breaks from their trend, so barriers beyond that are less sure."]}, "run_times": ["HSE06 relaxation and search for lower electronic states in our DFT code, 3 runs (169 atoms): 17 to 21 s each on one H200.", "HSE06 in our DFT code: both charges' relaxations, the points of both curves, and the searches for lower electronic states (169 atoms): 126 s on one H200.", "HSE06 relaxation of the perfect supercell, and band edges in the primitive cell, in our DFT code (168 atoms): 27 s on one H200.", "HSE06 electron–phonon couplings with the band edges in our DFT code (169 atoms): 89 s on one H200.", "DD-r²SCAN in our DFT code: both charges' relaxations, the points of both curves, and the searches for lower electronic states (169 atoms): 163 s on one H200.", "DD-r²SCAN relaxation of the perfect supercell, and band edges in the primitive cell, in our DFT code (168 atoms): 17 s on one H200.", "HISS in our DFT code: both charges' relaxations, the points of both curves, and the searches for lower electronic states (169 atoms): 168 s on one H200.", "HISS relaxation of the perfect supercell, and band edges in the primitive cell, in our DFT code (168 atoms): 37 s on one H200.", "r²SCAN in our DFT code: both charges' relaxations, the points of both curves, and the searches for lower electronic states (169 atoms): 508 s on 32 vCPUs (AMD EPYC).", "r²SCAN relaxation of the perfect supercell, and band edges in the primitive cell, in our DFT code (168 atoms): 12 s on 32 vCPUs (AMD EPYC)."]}